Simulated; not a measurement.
{"formula": "UB4", "space_group": "P4/mbm", "property": "relaxed structure and ground state", "method": {"name": "BLYP", "program": "dft", "in_general": "The crystal is relaxed with density functional theory in a plane-wave PAW code, using BLYP, a GGA functional, with spin. DFT starts from a learned potential's guess (PET-MAD or PET-OMat) where that lies near the starting structure, and from the starting structure too where the guess goes far. A few collinear magnetic orders are tried wherever a moment survives, and the relaxation keeps the starting symmetry unless such an order lowers it. All this is at 0 K, for perfectly ordered crystals, without zero-point energy, spin–orbit coupling, a Hubbard U or long-range dispersion forces.", "caveats": ["The moments on uranium are the spins alone, without the orbital moment, which opposes the spin and is usually as large or larger. The real moments on uranium, and their order, may be quite different, and in many such metals they vanish.", "Spin–orbit coupling, which is left out, splits the 5f bands of uranium, and DFT can miss strong correlation in them, so the real states at the Fermi level may be quite different."]}, "notes": ["The moments on uranium are the spins alone, without the orbital moment, which opposes the spin and is usually as large or larger. The real moments on uranium, and their order, may be quite different, and in many such metals they vanish.", "Uranium has no stable isotope, so this crystal is radioactive."], "caution": "Some of these results are doubtful; see the notes after them.", "structure": {"cell": {"a": 7.111, "c": 4.029}, "sites": [["U", "4g", 0.1882, 0.6882, 0], ["B", "4e", 0, 0, 0.1994], ["B", "4h", 0.4123, 0.9123, 0.5], ["B", "8j", 0.0383, 0.178, 0.5]], "relaxed_in": "BLYP", "starting_structure": "a measured one from the Crystallography Open Database", "before_relaxation": {"space_group": "P4/mbm", "cell": {"a": 7.08, "c": 3.978}, "sites": [["U", "4g", 0.19, 0.69, 0], ["B", "4e", 0, 0, 0.213], ["B", "4h", 0.414, 0.914, 0.5], ["B", "8j", 0.042, 0.174, 0.5]]}}, "values": {"volume_Å3_per_atom": 10.19, "density_g_per_cm3": 9.17, "formation_energy_eV_per_atom": -0.483, "band_gap_eV": 0.0, "magnetic_order": "antiferromagnetic", "net_spin_moment_μB_per_formula_unit": 0.0, "largest_atomic_spin_moment_μB": 1.23}, "measured": ["Measured at an unlisted temperature: a = 7.080 Å and c = 3.978 Å (Blum and Bertaut, Acta Crystallographica, 1954; COD 1008113). The relaxed volume is 2.2% larger. In the measured cell, the relaxed fractional coordinates put every atom within 0.06 Å of its measured place."], "notes_on_the_results": {"notes": ["Relaxed UB₄: space group P4/mbm, 20 atoms in the primitive cell, 10.19 Å³ per atom, 9.17 g/cm³", "Neighbours: U has 18 B at 2.71 to 3.02 Å and 5 U (4 at 3.66 and 1 at 3.79 Å). B1 has 5 B (1 at 1.61 and 4 at 1.77 Å) and 4 U at 2.71 Å. B2 has 3 B (2 at 1.70 and 1 at 1.76 Å) and 6 U (4 at 2.90 and 2 at 3.02 Å). B3 has 5 B (1 at 1.70, 2 at 1.77 and 2 at 1.83 Å) and 4 U (2 at 2.75 and 2 at 2.80 Å).", "Formation energy: −0.483 eV per atom, from α-U (space group Cmcm) and α-rhombohedral B (space group R-3m).", "Magnetism: antiferromagnetic, with no net moment. Spins are opposed in half of the U–U pairs at 3.66 Å and in none at 3.79 Å. The spins form alternating (110) layers, 1.2 to 1.9 Å apart. The moments within atomic spheres, whose radii are about 0.4 of each atom's shortest bond and so grow with it, are U ±1.23 and ±1.17 μB. A first search missed these moments, which only some starts reach. DFT often gives such a metal moments that the real one lacks, so these may not be real.", "This is the lowest state found from 13 collinear starts. On the structure to which parallel spins first relaxed, rougher runs with fewer k-points give the states these energies in meV per U, by the share of U–U pairs that are opposed: this order (half at 3.65 Å, none at 3.79 Å and none at 4.01 Å), −24; half at 3.65 Å, all at 3.79 Å and none at 4.01 Å, −18.3; half at 3.65 Å, all at 3.79 Å and all at 4.01 Å, −15.5; none at 3.65 Å, none at 3.79 Å and all at 4.01 Å, −11.8; all at 3.65 Å, none at 3.79 Å and all at 4.01 Å, −9.4; no moments, 0. With each relaxed and with the full k-points, this state lies 21 meV per U below parallel spins. The list leaves out further states, from −11.0 up.", "The fillings of the 5f orbitals in these states weren't compared, so some of the difference between them may not be a coupling of the spins. A test from parallel spins can end in the filling that they have here, and so can't rule that out.", "Parallel spins gain 7.7 meV per U over the state without moments, to which they first led, when they are relaxed from the opposed order's symmetrised structure and larger moments. The comparison of the orders is with that state.", "This order shifts atoms by up to 0.02 Å, which is averaged out in the structure above.", "Band gap (BLYP): none, so it is a metal. The density of states at the Fermi level, averaged over about 0.1 eV, is 0.76 per eV per atom. Spin–orbit coupling, which is left out, splits the 5f bands of uranium, and DFT can miss strong correlation in them, so the real states at the Fermi level may be quite different."]}, "run_times": {"this_calculation": ["BLYP single point, 10 runs (20 atoms): from 5 s (160 k-points, light settings) to 2.1 min (160 k-points, spin-polarised, light settings) on 4 vCPUs, summing to 7.9 min.", "BLYP single point, 10 runs (spin-polarised): from 11 s (40 atoms, 96 k-points, light settings) to 2.4 min (40 atoms, 216 k-points) on 16 vCPUs, summing to 6.2 min.", "BLYP relaxation, 5 runs (spin-polarised): from 29 s (20 atoms, 180 k-points, 5 steps) to 3.0 min (40 atoms, 90 k-points, 6 steps) on 16 vCPUs, summing to 7.3 min.", "BLYP single point with band energies (40 atoms, 216 k-points, bands at 129 k-points, spin-polarised): 2.5 min on 16 vCPUs (AMD EPYC).", "Together these used 4.8 vCPU-hours."]}}